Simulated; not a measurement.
{"formula": "YPd8Cu4", "space_group": "I4/mmm", "property": "optical response and colour of a metal", "method": {"name": "r²SCAN", "program": "dft", "known_error": "In our tests on 21 metals, its reflectance near 633 nm missed the measured one by 4 percentage points in the median, but by 19 to 28 in copper, TiN and AuAl₂, and in an earlier test by 38 in VN."}, "notes": ["The spectrum is that of independent particles, without local fields or spin–orbit coupling. The free electrons' damping isn't calculated, but taken as 0.1 eV. The transitions between bands are smeared by 0.1 eV, and their lifetimes, which would smooth peaks and dips, are left out.", "A reflectance is a flat surface's at normal incidence, and the colour is that of its mirror reflection in daylight. They and ε are means over polarisations. The film is free-standing and has that mean ε, and the sunlight is AM1.5G. The sphere is far smaller than the wavelength, and a value for a range is a mean over photon energy. The dip is the lowest clear local minimum from 390 to 750 nm, and its place is only rough.", "r²SCAN puts the filled d bands of Cu too high, so any transitions from them begin too low, in a true metal by some tenths of an eV.", "The lowest plasmon is taken as the first energy at which ε₁ rises through zero with an ε₂ under 2, or under 5 if that zero is sharp. The strongest peak of energy loss can lie far higher."], "values": {"unscreened_plasma_energy_of_free_electrons_eV": 3.94, "least_unscreened_plasma_energy_over_polarisations_eV": 3.77, "polarisation_of_plasmon_and_onset": "along c", "lowest_plasmon_eV": 7.8, "interband_onset_eV": null, "reflectance_percent": {"450 nm": 54, "550 nm": 55, "633 nm": 58, "650 nm": 58}, "permittivity_at_633_nm": {"ε1": -3.1, "ε2": 21}, "dip_in_reflectance": {"wavelength_nm": 400, "reflectance_percent": 54}, "interband_ε2": {"0.5 eV": 61, "0.75 eV": 55, "1 eV": 34, "1.25 eV": 28, "1.5 eV": 25, "2 eV": 20, "3 eV": 15, "5 eV": 5.5}, "plasmonic_quality_−ε1/ε2_at_633_nm": 0.15, "colour_CIELAB": {"L*": 79, "a*": 1, "b*": 1, "C*": 2}, "sunlight_absorbed_by_an_opaque_piece_percent": 39, "daylight_through_a_10_nm_film_percent": 23, "width_of_hyperbolic_range_eV": 0.0, "absorption_of_a_small_sphere_in_water_um2_per_um3": {"400 to 700 nm": 15, "700 to 1350 nm": 5.2}, "mean_interband_ε2_from_800_to_2500_nm": 39}, "structure": {"cell": {"a": 8.835, "c": 4.954}, "sites": [["Y", "2a", 0, 0, 0], ["Pd", "8i", 0.3468, 0, 0], ["Pd", "8j", 0.2825, 0.5, 0], ["Cu", "8f", 0.25, 0.25, 0.25]], "relaxed_in": "r²SCAN", "starting_structure": "a calculated one from the Alexandria database"}, "ground_state": {"method": "r²SCAN", "program": "dft", "energy_above_hull_meV_per_atom": 13, "magnetic_order": "none"}, "notes_on_the_results": {"notes": ["The free electrons' plasma energy is 3.94 eV (3.8 across c and 4.3 along c). The plasmon is given for light polarised along c, where the crystal conducts best. That polarisation's ε₁ first rises through zero at 1.34 eV, but with an ε₂ of 20 that is too damped to count as a plasmon. The lowest zero that is sharp, or has little loss, is the plasmon at 7.80 eV. By axis, the lowest plasmons are: 7.72 eV across c and 7.80 eV (a zero at 1.34 eV is too damped) along c.", "For light polarised along c, the ε₂ of the transitions between bands is already over 1 at 0.3 eV, the lowest energy that is looked at, so no onset is given. A clear window, in which it stays under 1 just above the plasmon, is looked for only where the plasmon lies under 5 eV.", "At 633 nm, by axis, ε is −6.2 + 22i across c and 3.1 + 19i along c. Depending on the polarisation, it reflects 61% across c and 50% along c, a contrast of 11 points.", "The absorption of a small sphere of it in water has no strong, clear peak between 0.5 and 5 eV, but rises to 96 μm² per μm³ by 5 eV. The sphere's plasmon needs ε₁ near −3.5 and a small ε₂.", "From 1.35 eV to 2.51 eV, ε₁ is negative for one polarisation and positive for another, and that is the widest of several such stretches. But to count as hyperbolic it has to be larger in size than ε₂ in both, and no such range is 0.05 eV wide. Within that stretch it comes nearest at 2.20 eV, where ε is −5.2 + 18i across c and 4.7 + 20i along c."]}, "run_times": {"this_property": ["r²SCAN single point with independent-particle optics (13 atoms, 320 k-points, 80-point k-mesh for the optics, 222 bands, k·p interpolation between the k-points): 2.3 min on 4 vCPUs (AMD EPYC)."]}}